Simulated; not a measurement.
{"defect": "a vacancy of C", "place": "1.2 Å into the 4H-SiC from interface 2, 4H-SiC(1-100) under SiO₂", "stack": "SiO₂ on 4H-SiC(1-100)", "series": ["the C vacancy in a stack of SiO₂ on 4H-SiC(1-100), by its depth at interface 2, 4H-SiC(1-100) under SiO₂"], "model": "The clean cell has 265 atoms and is 12.3 × 10.1 Å in the plane. It repeats 13 Å of 4H-SiC and 12 Å of amorphous SiO₂, with no vacuum. In the plane the 4H-SiC has r²SCAN's lattice constant (a = 3.078 Å). The film is one small, fully bonded network of about 2.2 g/cm³, which stands in for the glass. Interface 1 has seven Si–O, four C–Si and three C–O bonds to the film. Interface 2 has seven Si–O, five C–Si and two C–O bonds to the film. The cell is one of 48 networks that were annealed by switching bonds under a model of springs, with four H atoms on chosen sorts of site. The learned potential PET-MAD relaxed the lowest, and r²SCAN chose among eight for a low energy, a clean gap, a small field in the channel and a usual density. The cell was aged until 47 anneals and pushes with PET-MAD proposed nothing that r²SCAN put 0.01 eV lower. r²SCAN then relaxed its atoms and its period. A real interface has many local structures, and this is only one.", "method": "Plane-wave PAW DFT in our DFT code, with waves that fade out about a cutoff of 510 eV and end at 561, the one k-point (¼, ¼, ¼) and 0.01 eV of Gaussian smearing. The meta-GGA r²SCAN and the screened hybrid HSE06 each relaxed all the atoms, at a fixed lattice. The learned potential PET-MAD, which knows no charge, relaxed 86 starts near this site and proposed 32 forms. Rough neutral single points, and then the relaxed states' orbitals, suggested which charges could be stable with the Fermi level between about -1.6 and 4.7 eV on HSE06's scale below. No charge past ±4 was tried, nor past ±2 in a cell that differs from the clean one only by an O atom or an added H. r²SCAN relaxed the likeliest forms, and some that were built by rule, with the charge +4, +3, +2, +1, 0, −1, −2, −3 or −4. In each charge that it held, it also relaxed any new form among the lowest two that another learned potential found from those forms and 32 or more distortions. That search had two rounds, whose starts and forms are counted together, repeats included. The second had more and other distortions, and handed up to twice as many forms to r²SCAN. In the end each charge's Gaussian was moved across the layers from the defect's centre, by its fitted dipole over that charge and by 4 Å at most. The dipole was fitted again there, and that correction is the one used unless it gave a lower energy. The forms were then ranked again. HSE06 relaxed the lowest of them and further starts, with the charge +2, +1, 0, −1, −2 or −3. Each charge's lowest state was then solved again, in every functional, with a free spin and a search for lower electronic states. A charge counts only if it stays at the defect. Its periodic images are removed by this study's own solution of Komsa and Pasquarello's model, with a Gaussian charge and a fitted dipole between layers of calculated permittivity, lined up at the far atoms. As a check, HSE06 relaxed each state again in a cell of twice the area, without that search. A layer's band edges are calculated apart, in the same functional on a k-mesh, and lined up by the potential at its inner atoms. They are the bulk material's, and lack a thin layer's confinement, though a monolayer's are those of the lone sheet. A crystal's have r²SCAN's shift from spin–orbit coupling, which nothing else has, and a glass's lie in the tails of its bands. No energy has vibrations or temperature.", "known_errors": "Against 10 measured levels of dangling bonds at Si and SiC under SiO₂, HSE06 was 0.58 eV off on average (28% of the gap). That failed our check, as it did no better between like cases than predicting no change. On Si its +1/0 levels were on average 0.31 eV too low (28%), and its 0/−1 levels 0.13 eV too high (12%). On SiC those of a C adatom over a second-layer C, which may not be the measured centre, were 2.01 eV too high (62%). On the hollow site, which was tried afterwards, its +1/0 level was 0.43 eV too low (13%), and its 0/−1 level 0.92 eV too high (28%). Against 46 measured levels of main-group defects in bulk crystals, placed in the middle of such stacks' channels, HSE06 gave a value for 43, and was 0.13 eV off on average (7% of the gap). That missed our marks, but beat predicting no change between like cases. Against 24 measured levels of transition metals placed likewise, HSE06 was 0.18 eV off on average (13% of the gap). That passed our check. Against 9 measured levels in insulators, which are less surely assigned, HSE06 gave a value for 7, and was 0.54 eV off on average (8% of the insulator's calculated gap), mostly too low. That missed our marks, but beat predicting no change between like cases. Against 36 measured valence offsets at insulators, HSE06 was 0.73 eV off on average (36% of their size), mostly too low. That missed our marks, but beat predicting no change between like cases. HSE06's isotropic hyperfine couplings were a median of 22% from 9 measured ones. That missed our marks, but beat predicting no change between like cases. A 4×4 k-mesh moved r²SCAN's formation energies of seven defects by up to 0.03 eV (about 1%) in a stack on Si that is 12 Å wide, and a Si vacancy's by 0.18 eV (about 5%) in one of 11 Å. The search for forms had one round unless the method says two, and it can miss a lower one, above all in a glass. After one round, a harder search put some charge over 0.1 eV lower in r²SCAN in 18 of 70 random defects, by 0.55 eV on average (19% of those formation energies) and up to 1.3. After two, a third round did so in 8 of 50 others, by 0.47 eV on average (23% of those formation energies) and up to 1.0. A state with fewer than two unpaired electrons had our DFT code's light search for lower electronic states, and its standard one lowered none of 180 such states. In 139 defects, VASP's r²SCAN levels on the same structures differed by 0.02 eV on average (0.8% of the first layer's HSE06 gap).", "notes": ["In charge 0 and −1 the atoms ended in different forms in HSE06 and r²SCAN, so part of their difference is one of structure.", "A cell of twice the area moves HSE06's energy of charge +2 by +0.15 eV, so the values aren't converged to better than that."], "conventions": "Edges, levels and orbitals count from each functional's own valence edge of 4H-SiC, where that layer comes nearest to the defect. A formation energy has the Fermi level there, and exchanges atoms with graphite. A solid element has its r²SCAN structure, a dense k-mesh, and no spin unless it's Cr, Mn, Fe, Co or Ni. Atoms keep their numbers in the clean stack. The near atoms' places count from the defect's centre, with z across the layers. Each is at its periodic image nearest that, so a bond may cross the cell's edge. An IAO charge is an atom's charge in our DFT code's intrinsic atomic orbitals. A distortion includes any shift of whole layers against each other, which so small a cell can exaggerate.", "the_site_in_the_clean_stack_in_HSE06": {"atoms": [{"atom": "C24", "bonds_angstrom": ["Si 1.874", "Si 1.879", "Si 1.884", "Si 1.896"], "bond_angles_degrees": [105.8, 106.5, 108.1, 108.7, 109.4, 117.9], "iao_charge": -1.11}], "distances_between_its_neighbours_angstrom": [2.99, 3.01, 3.06, 3.06, 3.08, 3.23]}, "band_edges_eV": {"HSE06": {"4H-SiC": {"valence": 0.0, "conduction": 3.13}, "amorphous SiO₂": {"valence": -2.5, "conduction": 4.98}}, "HISS": {"4H-SiC": {"valence": 0.0, "conduction": 3.67}, "amorphous SiO₂": {"valence": -2.81, "conduction": 5.73}}, "TASK": {"4H-SiC": {"valence": 0.0, "conduction": 2.96}, "amorphous SiO₂": {"valence": -2.3, "conduction": 6.2}}, "r²SCAN": {"4H-SiC": {"valence": 0.0, "conduction": 2.6}, "amorphous SiO₂": {"valence": -2.07, "conduction": 4.29}}, "G₀W₀ from HSE06, in the bulk crystal, on HSE06's scale, with no like correction to the defect's levels": {"known_error": "G₀W₀'s edges aren't shown to be better than the hybrids'. It has no vertex terms or vibrations, its gap of Si is 1.41 eV, or 26% over the 1.12 measured at room temperature, and a start from r²SCAN made seven crystals' gaps 6 to 15% narrower.", "4H-SiC": {"valence": -0.68, "conduction": 3.01}}}, "lowest held charges as the Fermi level rises through the gap of 4H-SiC": {"HSE06": ["+2", "+1", "0", "−2 (with carriers in a trap beside the site)"], "HISS": ["+2", "+1", "0", "−2 (with carriers in a trap beside the site)"], "TASK": ["+2", "0", "−2 (with carriers in a trap beside the site)"], "r²SCAN": ["+2", "+1", "0", "−2 (with carriers in a trap beside the site)"]}, "U = E(q+1) + E(q−1) − 2E(q), in eV, by q": {"+1": {"HSE06": 0.1, "HISS": 0.48, "TASK": -0.32, "r²SCAN": 0.24}, "0": {"HSE06": 1.66, "HISS": 1.67, "TASK": 1.62, "r²SCAN": 1.26}}, "to_add_to_HSE06's_formation_energies_eV": {"with C from 4H-SiC that is in equilibrium with the element Si": -0.55}, "charges_tried_and_not_held": {"HSE06": {"−3": "an electron lay in the stack's own empty states, wholly or in part"}, "r²SCAN": {"+4": "a hole lay in the stack's own filled states, wholly or in part", "+3": "a hole lay in the stack's own filled states, wholly or in part", "−3": "an electron lay in the stack's own empty states, wholly or in part", "−4": "an electron lay in the stack's own empty states, wholly or in part"}}, "agreement_of_the_functionals": {"formation_energies_of_one_sign": "5 of 5"}, "run_times": ["r²SCAN relaxation in our DFT code (265 atoms): 40 s on 16 vCPUs (AMD EPYC).", "search of the defect's forms with the learned potential PET-MAD, 2 runs (264 atoms): 533 to 625 s each on 16 vCPUs (AMD EPYC, Intel Xeon).", "r²SCAN single point with a search for lower states in our DFT code (265 atoms): 95 s on 16 vCPUs (AMD EPYC).", "r²SCAN rough single points on the proposed forms in our DFT code, 8 runs (264 atoms): 92 to 156 s each on 16 vCPUs (AMD EPYC 9755, Intel Xeon 6975P-C).", "r²SCAN relaxation in our DFT code, 58 runs (264 to 265 atoms): 10 to 21 s each on one H100.", "relaxations with a learned potential, and not DFT, 10 runs (264 atoms): 7 to 16 s each on one shared H100.", "r²SCAN single point with a search for lower states in our DFT code, 8 runs (264 atoms): 10 to 15 s each on one H100.", "HSE06 relaxation in our DFT code (265 atoms): 244 s on 16 vCPUs (AMD EPYC).", "HSE06 single point with a search for lower states in our DFT code (265 atoms): 29 s on one H200.", "HSE06 relaxation in our DFT code, 16 runs (264 to 530 atoms): 13 to 60 s each on one H100.", "HSE06 single point with a search for lower states in our DFT code, 13 runs (264 atoms): 29 to 92 s each on one H100.", "HISS single point with a search for lower states in our DFT code, 6 runs (264 to 265 atoms): 42 to 60 s each on one H100.", "TASK single point with a search for lower states in our DFT code, 5 runs (264 atoms): 10 to 13 s each on one H100.", "TASK single point with a search for lower states in our DFT code (265 atoms): 78 s on 16 vCPUs (AMD EPYC)."]}